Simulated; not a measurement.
{"formula": "Sc3SnC", "space_group": "Pm-3m", "property": "core-level binding energy in X-ray photoemission", "of": {"line": "Sn 3d5/2"}, "method": {"name": "HSE06 without the valence electrons' spin–orbit coupling, with a core electron lifted to the Fermi level on one atom in a supercell of 40 atoms, and the valence electrons relaxed (ΔSCF)", "program": "dft", "known_error": "In our tests without moments, this calculation in HSE06 put 15 measured lines of elements past Ti too low by 0.4 to 2.8 eV, so only differences between one element's crystals should be set against measurements."}, "notes": ["The energies are the calculation's own, with no measured line to set their scale. In the supercell, the DFT code's search for a lower state of the electrons was off. Satellites, vibrations and surfaces are left out."], "values": {"binding_energy_from_the_fermi_level_eV": 482.4, "counted_from": "the Fermi level"}, "structure": {"cell": {"a": 4.523}, "sites": [["Sc", "3c", 0, 0.5, 0.5], ["Sn", "1a", 0, 0, 0], ["C", "1b", 0.5, 0.5, 0.5]], "relaxed_in": "r²SCAN", "starting_structure": "a calculated one from the Materials Project"}, "ground_state": {"method": "r²SCAN", "program": "dft", "energy_above_hull_meV_per_atom": 0, "magnetic_order": "none"}, "notes_on_the_results": {"notes": ["The same calculation in plain r²SCAN gives 484.72 eV. Part of that difference is the core's own, and alike in all of the element's crystals.", "The energies include +0.06 eV, by which a finer search of the k-points moves their zero in the ground state's own functional."]}, "run_times": {"this_property": ["HSE06 single point (5 atoms, 256 k-points): 10 s on 16 vCPUs (AMD EPYC).", "HSE06 ΔSCF core-level binding energy from a ground state and a spin-polarised core-hole run (40 atoms, 32 k-points): 13 min on 32 vCPUs (AMD EPYC).", "r²SCAN single point (5 atoms, 256 k-points): 5 s on 4 vCPUs (AMD EPYC).", "r²SCAN ΔSCF core-level binding energy from a ground state and a spin-polarised core-hole run (40 atoms, 32 k-points): 42 s on 16 vCPUs (AMD EPYC).", "Together these used 7.3 vCPU-hours."]}}